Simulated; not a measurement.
{"formula": "Sr2NiPdAl4", "space_group": "Amm2", "property": "plasma frequency and Fermi velocity", "method": {"name": "r²SCAN", "program": "The DFT code and BoltzTraP2 26.3.1", "known_error": "In our tests on 28 metals, its plasma frequencies missed the measured ones by 13% in the median and were mostly too high, most of all in the magnets Fe and FeSn, at 1.7 and 2.6 times the measured."}, "notes": ["BoltzTraP2 interpolated the bands from 3678 irreducible k-points. The sums over the Fermi surface are at 300 K, without spin–orbit coupling. The plasma frequency is Drude's, unscreened. All electrons are taken to have one mean free path λ, which isn't calculated. Correlations that make electrons heavier are left out."], "values": {"plasma_frequency_eV": 3.93, "rms_fermi_velocity_1e5_m_per_s": 5.4, "resistivity_times_mean_free_path_1e-16_ohm_m2": 18.6, "lowest_plasma_frequency_eV": 3.3, "highest_plasma_frequency_eV": 4.37, "resistivity_times_mean_free_path_along_best_axis_1e-16_ohm_m2": 15.9, "resistivity_times_mean_free_path_along_worst_axis_1e-16_ohm_m2": 23.0}, "structure": {"cell": {"a": 7.307, "b": 4.172, "c": 11.383}, "sites": [["Sr", "2a", 0, 0, 0], ["Sr", "2b", 0.5, 0, 0.088], ["Ni", "2a", 0, 0, 0.2657], ["Pd", "2b", 0.5, 0, 0.8193], ["Al", "4c", 0.1788, 0, 0.7262], ["Al", "4c", 0.301, 0, 0.3577]], "relaxed_in": "r²SCAN", "starting_structure": "a calculated one from the Open Quantum Materials Database"}, "ground_state": {"method": "r²SCAN", "program": "dft", "energy_above_hull_meV_per_atom": 10, "magnetic_order": "none"}, "notes_on_the_results": {"notes": ["The plasma frequency is 4.37 eV along b, 4.03 along a and 3.30 along c, with a root mean square of 3.93. On their own k-mesh, these sums have 0.44 states per eV and atom at the Fermi level.", "The resistivity times λ is 15.9 × 10⁻¹⁶ Ω m² along b, 18.1 along a and 23.0 along c, with a harmonic mean of 18.6."]}, "run_times": {"this_property": ["r²SCAN single point with band energies (8 atoms, 300 k-points, bands at 99 k-points): 24 s on 4 vCPUs (AMD EPYC).", "r²SCAN single point with band energies, 9 runs (8 atoms, 300 k-points): from 12 s (bands at 228 k-points) to 32 s (bands at 1,839 k-points) on 16 vCPUs (AMD EPYC), summing to 2.8 min.", "BoltzTraP2, band interpolation and Boltzmann transport, 4 runs (8 atoms, 5 bands): from 5 s (228 irreducible k-points) to 18 s (1,400 irreducible k-points) on 4 vCPUs (AMD EPYC), summing to 38 s.", "BoltzTraP2, band interpolation and Boltzmann transport (8 atoms, 5 bands, 3,678 irreducible k-points): 55 s on 32 vCPUs (Intel Xeon).", "Together these used 79 vCPU-minutes."]}}